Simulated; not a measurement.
{"formula": "Y2Pt5Cu5", "space_group": "Pmmm", "property": "Bader charges", "method": {"name": "r²SCAN, with Bader's analysis of the density", "program": "our DFT code", "known_error": "In our tests on over 100 crystals, our DFT code's and VASP's mean charges of an element differed by 0.01 e in the median, and by about 0.3 e at most, in perchlorates, where our DFT code's match a calculation with all the electrons."}, "notes": ["Sites are numbered by element in the order of the structure's list, and are given only where an element's atoms differ by 0.05 e or more.", "A Bader charge is not an oxidation state: in a salt it's usually smaller, and in an alloy it also counts how the atoms share the space.", "Our own script averages the atoms' charges, and gives any maximum of the density on a bond between two like atoms of a non-metal or metalloid to those atoms.", "Electrons between the atoms, as in an electride, count as an atom's unless the density has a maximum there.", "The values leave out spin–orbit coupling."], "values": {"mean_charges_e": {"Y": 1.87, "Pt": -0.83, "Cu": 0.08}, "charges_of_unlike_sites_e": {"Y1": 1.84, "Y2": 1.9, "Pt1": -0.71, "Pt2": -0.78, "Pt3": -0.93, "Cu1": 0.02, "Cu2": 0.09}, "mean_basin_volumes_Å3": {"Y": 14.8, "Pt": 19.9, "Cu": 13.2}}, "structure": {"cell": {"a": 4.314, "b": 5.037, "c": 8.973}, "sites": [["Y", "1a", 0, 0, 0], ["Y", "1g", 0, 0.5, 0.5], ["Pt", "1d", 0.5, 0, 0.5], ["Pt", "2q", 0, 0, 0.3233], ["Pt", "2r", 0, 0.5, 0.1651], ["Cu", "1f", 0.5, 0.5, 0], ["Cu", "4v", 0.5, 0.2498, 0.2426]], "relaxed_in": "r²SCAN", "starting_structure": "a calculated one from the Alexandria database"}, "ground_state": {"method": "r²SCAN", "program": "our DFT code", "energy_above_hull_meV_per_atom": 23, "magnetic_order": "none"}, "run_times": {"this_property": ["Our DFT code, r²SCAN single point with Bader charges (12 atoms, 448 k-points): 57 s on 4 vCPUs (AMD EPYC)."]}}